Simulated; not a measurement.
{"formula": "CsMgPS4", "space_group": "P2_1/m", "property": "electric field gradients and quadrupole couplings", "method": {"name": "r²SCAN+rVV10", "program": "dft", "known_error": "In our tests on 74 crystals, 83 quadrupole couplings of various elements lay typically 10% from the measured ones, and within 25% four times in five, though small ones can be far off."}, "notes": ["The gradients are for atoms at rest. Vzz is the tensor's principal value of largest size. A coupling is the size of eQVzz/h, for the isotope's tabulated quadrupole moment Q (Stone, IAEA, INDC(NDS)-0833, 2021). A site's number counts its element's sites in the structure's order.", "The remaining notes are on the crystal's structure and ground state.", "The gap in r²SCAN+rVV10 is typically 20 to 30% too narrow, by our tests."], "structure": {"cell": {"a": 6.054, "b": 6.691, "c": 9.142, "beta": 108.89}, "sites": [["Cs", "2e", 0.2391, 0.25, 0.4372], ["Mg", "2e", 0.2717, 0.25, 0.9546], ["P", "2e", 0.7096, 0.25, 0.8426], ["S", "2e", 0.8994, 0.25, 0.6953], ["S", "2e", 0.9353, 0.25, 0.0612], ["S", "4f", 0.4878, 0.0083, 0.8094]], "relaxed_in": "r²SCAN+rVV10", "starting_structure": "a calculated one from the Alexandria database"}, "values": {"sites": {"Cs": {"Vzz_1e21_V_per_m2": 6.49, "asymmetry": 0.28, "isotope": "133Cs", "quadrupole_coupling_size_MHz": 0.538, "highest_NQR_line_MHz": 0.114}, "Mg": {"Vzz_1e21_V_per_m2": -1.23, "asymmetry": 0.44, "Vzz_axis": "at 16° to its shortest bond (to S)", "isotope": "25Mg", "quadrupole_coupling_size_MHz": 5.91, "highest_NQR_line_MHz": 1.71}, "P": {"Vzz_1e21_V_per_m2": -0.65, "asymmetry": 0.0}, "S1": {"Vzz_1e21_V_per_m2": 18.2, "asymmetry": 0.22, "isotope": "33S", "quadrupole_coupling_size_MHz": 30.6, "highest_NQR_line_MHz": 15.4}, "S2": {"Vzz_1e21_V_per_m2": 18.3, "asymmetry": 0.25, "isotope": "33S", "quadrupole_coupling_size_MHz": 30.7, "highest_NQR_line_MHz": 15.5}, "S3": {"Vzz_1e21_V_per_m2": 17.7, "asymmetry": 0.08, "isotope": "33S", "quadrupole_coupling_size_MHz": 29.8, "highest_NQR_line_MHz": 14.9}}}, "ground_state": {"method": "r²SCAN+rVV10", "program": "dft", "energy_above_hull_meV_per_atom": 18, "magnetic_order": "none"}, "run_times": {"this_property": ["r²SCAN+rVV10 single point with electric field gradients (14 atoms, 120 k-points): 11 s on 16 vCPUs (Intel Xeon)."]}}